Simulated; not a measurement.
{"formula": "La4Ag3Ga", "space_group": "P4/mmm", "property": "Bader charges", "method": {"name": "r²SCAN, with Bader's analysis of the density", "program": "our DFT code", "known_error": "In our tests on over 100 crystals, our DFT code's and VASP's mean charges of an element differed by 0.01 e in the median, and by about 0.3 e at most, in perchlorates, where our DFT code's match a calculation with all the electrons."}, "notes": ["Sites are numbered by element in the order of the structure's list, and are given only where an element's atoms differ by 0.05 e or more.", "A Bader charge is not an oxidation state: in a salt it's usually smaller, and in an alloy it also counts how the atoms share the space.", "Our own script averages the atoms' charges, and gives any maximum of the density on a bond between two like atoms of a non-metal or metalloid to those atoms.", "Electrons between the atoms, as in an electride, count as an atom's unless the density has a maximum there."], "caution": "The crystal's structure or ground state is in some doubt; see the notes after the results.", "values": {"mean_charges_e": {"La": 1.28, "Ag": -1.27, "Ga": -1.33}, "charges_of_unlike_sites_e": {"La1": 1.32, "La2": 1.24, "Ag1": -1.31, "Ag2": -1.24}, "mean_basin_volumes_Å3": {"La": 25.0, "Ag": 30.3, "Ga": 29.4}}, "structure": {"cell": {"a": 3.784, "c": 15.386}, "sites": [["La", "2g", 0, 0, 0.1264], ["La", "2g", 0, 0, 0.3798], ["Ag", "1c", 0.5, 0.5, 0], ["Ag", "2h", 0.5, 0.5, 0.2489], ["Ga", "1d", 0.5, 0.5, 0.5]], "relaxed_in": "r²SCAN", "starting_structure": "a calculated one from the Alexandria database"}, "ground_state": {"method": "r²SCAN", "program": "our DFT code", "energy_above_hull_meV_per_atom": 18, "magnetic_order": "ferromagnetic", "kind_of_order_is_decided_in_this_method": false}, "notes_on_the_results": {"notes": ["The remaining notes are on the crystal's structure and ground state.", "The magnetic order is undecided, since the lowest states are too close to rank with confidence. DFT often gives a metal weak moments that the real one lacks, so this one's may not be real."]}, "run_times": {"this_property": ["Our DFT code, r²SCAN single point with Bader charges (8 atoms, 392 k-points, spin-polarised): 1.9 min on 4 vCPUs (AMD EPYC)."]}}